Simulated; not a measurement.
{"formula": "CdCO3", "space_group": "R-3c", "property": "dielectric response", "method": {"name": "r²SCAN perturbation theory, at 0 K", "program": "dft", "known_error": "In our tests against measurements, in r²SCAN, electronic permittivities of main-group and closed-shell compounds were typically 4% too high (65 crystals), and static ones under 20 were 4% off (85, mostly measured at room temperature)."}, "notes": ["The indices and the reflectance, at normal incidence, hold well below the gap and above the vibrations, and the polarisability is by Clausius and Mossotti's relation. A single permittivity is a mean over directions, and the single index and the reflectance follow from the mean electronic permittivity. The principal indices are listed lowest first, and the birefringence is their spread.", "Tensors have x along a and y in the plane of a and b, and a Born tensor is that of the atom at its site's listed position, with a row for each direction of the field.", "The listed frequencies are harmonic, at Γ and transverse, with each degenerate set given once. Stability away from Γ wasn't calculated.", "The remaining notes are on the crystal's structure and ground state.", "The gap in r²SCAN is typically 20 to 30% too narrow, by our tests."], "values": {"static_permittivity": 9.75, "electronic_permittivity": 3.13, "ionic_permittivity": 6.62, "refractive_index": 1.77, "principal_refractive_indices": [1.619, 1.84, 1.84], "birefringence": 0.221, "reflectance_below_the_gap": 0.077, "electronic_polarisability_Å3_per_formula_unit": 5.7, "static_permittivity_tensor": [[9.45, 0, 0], [0, 9.45, 0], [0, 0, 10.4]], "electronic_permittivity_tensor": [[3.38, 0, 0], [0, 3.38, 0], [0, 0, 2.62]], "born_charges_e": [{"site": "Cd", "mean": 2.53, "tensor": [[2.59, 0.17, 0], [-0.17, 2.59, 0], [0, 0, 2.42]]}, {"site": "C", "mean": 2.34, "tensor": [[3.41, 0, 0], [0, 3.41, 0], [0, 0, 0.19]]}, {"site": "O", "mean": -1.62, "tensor": [[-2.79, 0, 0], [0, -1.21, -0.27], [0, -0.21, -0.87]]}], "infrared_active_frequencies_cm-1": [91, 108, 153, 279, 312, 718, 845, 1398], "permittivity_that_each_adds": [2.31, 0.98, 1.7, 0.87, 0.25, 0.01, 0.02, 0.49], "other_optical_frequencies_cm-1": [163, 169, 201, 269, 369, 710, 851, 1093, 1094, 1404], "highest_polar_longitudinal_frequency_cm-1": 1546}, "measured": ["The measured refractive index is 1.605, for light polarised along c (quoted on the web site sshade.eu).", "The measured refractive index is 1.83, for light polarised in the basal plane (quoted on the web site sshade.eu).", "An index that is measured with visible or near-infrared light lies above its long-wavelength limit, and the more so the nearer the light is to the gap.", "Measured: highest zone-centre phonon 1393 cm⁻¹ (powder, Raman at ambient conditions).", "Measured: refractive index 1.607 (calcite type, at 589 nm, along c)."], "structure": {"cell": {"a": 4.944, "c": 16.296}, "sites": [["Cd", "6b", 0, 0, 0], ["C", "6a", 0, 0, 0.25], ["O", "18e", 0.2601, 0, 0.25]], "relaxed_in": "r²SCAN", "starting_structure": "a measured one from the Crystallography Open Database"}, "ground_state": {"method": "r²SCAN", "program": "dft", "energy_above_hull_meV_per_atom": 0, "magnetic_order": "none"}, "notes_on_the_results": {"notes": ["Of the 6.62 that the ions add to the mean permittivity, 2.31 comes from the vibration at 91 cm⁻¹ (kinetic energy 71% O and 22% Cd), 1.70 from that at 153 cm⁻¹ (54% Cd and 43% O) and 0.98 from that at 108 cm⁻¹ (65% Cd and 33% O). The polar vibrations' mean frequency, weighted by what each adds and taken over inverse squares, is 121 cm⁻¹.", "The lowest optical vibration's kinetic energy is 71% O and 22% Cd, and the highest one's 75% C and 25% O.", "The structure's symmetry forbids piezoelectricity."]}, "run_times": {"this_property": ["r²SCAN DFPT Γ-point phonons, permittivity and Born charges with their ground state (10 atoms, 108 k-points, further k-points of its own for the field's response): 13 s on 16 vCPUs (AMD EPYC)."]}}